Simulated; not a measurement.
{"formula": "Bi2FeCrO6", "space_group": "R3", "property": "magnetic ground state among collinear orders", "method": {"name": "r²SCAN+U (U = 2.5 eV on Fe and 1 eV on Cr)", "program": "dft", "known_error": "On oxides and halides with a U in our tests, it told rightly whether a magnet has a net moment or is an antiferromagnet in 158 of 184, missed measured ordered moments by 0.3 μB on average, and gave an order to 10 of 11 that really have none. Its competing phases and elements may have used one too. Put on one zero, their energies agreed within 0.13 meV per atom in nine of ten, but about one magnetic run in fifty ended in another state."}, "notes": ["The moments are spins alone, and a site's is that within a sphere whose radius is about 0.4 of its atom's shortest bond.", "A label such as O1 counts that element's sites, in the structure's order.", "The values with spin–orbit coupling rest on a further run, with no atom moved and the spins started along c. All the others leave it out.", "In our tests on oxides, the gap in r²SCAN with a U missed measured ones by 0.5 eV on average, and was about as often too wide as too narrow."], "caution": "Some of these results are doubtful; see the notes after them.", "values": {"magnetic_order": "ferrimagnetic", "kind_of_order_is_decided_in_this_method": true, "net_moment_μB_per_formula_unit": 2.0, "magnetisation_T": 0.19, "site_moments_μB": {"Fe": 3.93, "Cr": -2.34, "O1": 0.06, "O2": 0.12}, "with_spin_orbit": {"sizes_of_spin_moments_μB": {"Fe": 3.93, "Cr": 2.34}, "net_spin_moment_μB_per_formula_unit": 2.0}, "without_it_on_the_same_k_points": {"sizes_of_spin_moments_μB": {"Fe": 3.93, "Cr": 2.34}, "net_spin_moment_μB_per_formula_unit": 2.0}, "list_of_orders": [{"order": "the ground state's order (spins opposed in all of the Cr–Fe pairs at 3.90 Å and all at 4.00 Å)", "energy_meV_per_magnetic_atom": -26}, {"order": "spins opposed in 2/3 of the Cr–Fe pairs at 3.90 Å and 1/3 at 4.00 Å", "energy_meV_per_magnetic_atom": -18.2}, {"order": "spins opposed in 2/3 of the Cr–Fe pairs at 3.90 Å and 2/3 at 4.00 Å", "energy_meV_per_magnetic_atom": -18.2}, {"order": "spins opposed in 1/3 of the Cr–Fe pairs at 3.90 Å and 2/3 at 4.00 Å", "energy_meV_per_magnetic_atom": -17.9}, {"order": "parallel spins", "energy_meV_per_magnetic_atom": 0}]}, "structure": {"cell": {"a": 5.555, "c": 13.759}, "sites": [["Bi", "3a", 0, 0, 0], ["Bi", "3a", 0, 0, 0.4966], ["Fe", "3a", 0, 0, 0.223], ["Cr", "3a", 0, 0, 0.7167], ["O", "9b", 0.1052, 0.3488, 0.787], ["O", "9b", 0.1108, 0.7569, 0.2891]], "relaxed_in": "r²SCAN+U (U = 2.5 eV on Fe and 1 eV on Cr)", "starting_structure": "a calculated one from the Materials Project"}, "ground_state": {"method": "r²SCAN+U", "program": "dft", "energy_above_hull_meV_per_atom": 20}, "notes_on_the_results": {"notes": ["By their coarse meshes of k-points, the list's energies can be several meV off.", "Spins are opposed in all of the Cr–Fe pairs at 3.89 Å and in all at 3.99 Å. The pairs that O bridges at over 140° are Cr–O–Fe at 3.89 Å (155°) and 3.99 Å (155°), all opposed.", "This is the lowest state found from nine collinear starts. The list's distances and energies, per Fe or Cr atom, are from rougher runs with fewer k-points, on the structure relaxed from parallel spins. With the two compared states relaxed and with the full k-points, this state lies 29 meV per Fe or Cr atom below parallel spins. The list leaves out further states, from −17.9 up."]}}